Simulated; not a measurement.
{"formula": "Nb2Cr4Si5", "space_group": "Ibam", "property": "a calculation that gave no result", "of": {"calculation": "the vibrations' shifts with pressure"}, "method": {"name": "the vibrations' shifts with pressure, for the crystal as relaxed in r²SCAN", "program": "dft"}, "notes": ["Those differ slightly, which adds to the error of any difference between the runs, and can by itself fail a check.", "The remaining notes are on the crystal's structure and ground state.", "r²SCAN can give a metal moments that are too large, or that the real one lacks, and can choose the wrong order."], "caution": "The crystal's structure or ground state is in some doubt; see the notes after the results.", "structure": {"cell": {"a": 7.502, "b": 15.818, "c": 4.86}, "sites": [["Nb", "8j", 0.1211, 0.1423, 0], ["Cr", "8g", 0, 0.3085, 0.25], ["Cr", "8j", 0.2445, 0.4388, 0], ["Si", "4a", 0, 0, 0.25], ["Si", "8j", 0.0786, 0.564, 0], ["Si", "8j", 0.2065, 0.7876, 0]], "relaxed_in": "r²SCAN", "starting_structure": "a calculated one from the Materials Project"}, "ground_state": {"method": "r²SCAN", "program": "dft", "energy_above_hull_meV_per_atom": 0, "magnetic_order": "antiferromagnetic"}, "notes_on_the_results": {"notes": ["It was stopped before it finished.", "The remaining notes are on the crystal's structure and ground state.", "In its magnetic order, a distortion strains the crystal by up to 0.2% and shifts atoms by up to 0.04 Å, which is averaged out in the structure that is given."]}, "run_times": {"this_calculation": ["r²SCAN relaxation in a fixed cell, 8 runs (22 atoms, 360 k-points, spin-polarised): from 9.2 min (4 steps) to 19 min (7 steps) on 16 vCPUs (AMD EPYC), summing to 1.9 h.", "r²SCAN relaxation in a fixed cell (22 atoms, 360 k-points, spin-polarised, 8 steps): 43 min on 16 vCPUs (AMD EPYC).", "r²SCAN finite-difference Γ-point phonons with their ground state, unfinished (22 atoms, 360 k-points, spin-polarised): 8.1 h on 32 vCPUs (Intel Xeon).", "Together these used 301 vCPU-hours."]}}